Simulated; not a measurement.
{"material": "amorphous Al₀.₈Ca₀.₂O₁.₀₂N₀.₂₅ on monolayer MoS₂", "family": "amorphous insulators on monolayer channels", "design": {"channel": "MoS2", "host": "Al", "guest": "Ca", "share": 0.2, "nitrogen": 0.2}, "what": "one cell of amorphous Al₀.₈Ca₀.₂O₁.₀₂N₀.₂₅", "formula": "Al44Ca11N14O56", "method": "Quenched from the melt with the learned potential PET-MAD, which also gave the vibrations, and relaxed with its cell in r²SCAN (our DFT code). The gap with vibrations is from one snapshot, so its difference from the gap at rest is noisy. A gap is at Γ. It passes over one filled level for every 20 anions, and up to as many empty ones that are spread over fewer than ten atoms. Our DFT code is version 0.2.0, and VASP is version 6.6.1, in our patched build r10. PET-MAD gives forces in two ways, as the gradient of its energy and by a quicker direct prediction, which needn't agree with it. This cell was quenched with the gradient, and the glasses in the method's own check against measurements with the direct forces. The optical permittivity is from r²SCAN in VASP.", "check_against_measurements": {"summary": "This method failed its check, against 20 barriers for holes by photoemission on MoS₂ and WS₂ of one or more layers. A change of insulator was 1.31 eV off (root mean square), where 0.5 was allowed and predicting no change gives 1.28. The values were 1.0 eV off, and the worst, one each of TiO₂ and ZnO, 2.5 eV. Three changes of channel on silica were 0.95 eV off, against 0.57. Six conduction edges by internal photoemission were from 0.4 eV too low to 1.4 eV too high. These figures are from before hydrogen was tethered to the anions in the melt. The channel's gap, which the barrier for electrons subtracts, is unchecked, as are the density, the permittivity and the bonds.", "properties": {}}, "caveats": ["By our own rule, a cell is partly crystallised if its cations' strongest Bragg peak is over half a perfect crystal's. Glassy ones have 0.15 to 0.4 of it, and some lie between.", "The hybrid's gaps of these glasses can miss those of real films by about 2 eV either way. Silica's is 9.9 eV against a measured 8.9 (Afanas'ev and Stesmans, 2000)."], "quench_ps": 14.1, "partly_crystallised": false, "density_g_cm3": 2.931, "optical_permittivity_zz": 3.12, "gap_ev": {"r2scan": 3.336, "hse06": 4.144, "dielectric_dependent_pbe0": 5.462, "dielectric_dependent_pbe0_with_vibrations": 5.316}, "cations": {"Al": {"anions_around": 4.159, "median_bond_angstrom": 1.81}, "Ca": {"anions_around": 5.727, "median_bond_angstrom": 2.428}}, "largest_force_left_ev_angstrom": 0.026, "structure_from_learned_potential": {"lattice_angstrom": [[11.557, 0.0, 0.0], [0.0, 11.557, 0.0], [0.0, 0.0, 11.557]], "sites_fractional": [["Al", 0.3755, 0.8642, 0.6256], ["O", 0.7207, 0.215, 0.136], ["O", 0.7998, 0.2559, 0.3824], ["O", 0.5106, 0.8559, 0.5434], ["Al", 0.6039, 0.7306, 0.5212], ["N", 0.9927, 0.809, 0.4635], ["O", 0.9494, 0.8436, 0.1973], ["Al", 0.5751, 0.6947, 0.2724], ["Ca", 0.6471, 0.0355, 0.6172], ["Ca", 0.0528, 0.2998, 0.9671], ["Al", 0.4338, 0.7899, 0.08], ["O", 0.4141, 0.3064, 0.7862], ["O", 0.4232, 0.8107, 0.7666], ["Al", 0.4988, 0.9336, 0.4111], ["N", 0.1191, 0.5804, 0.7036], ["Al", 0.8033, 0.1476, 0.0192], ["O", 0.2032, 0.5408, 0.4753], ["N", 0.5366, 0.0383, 0.1644], ["O", 0.3542, 0.0149, 0.6264], ["O", 0.547, 0.8487, 0.9918], ["N", 0.9829, 0.262, 0.1717], ["Al", 0.148, 0.8044, 0.4619], ["O", 0.9038, 0.0608, 0.0895], ["Ca", 0.3253, 0.3906, 0.4195], ["O", 0.7065, 0.4382, 0.7892], ["Al", 0.1179, 0.9961, 0.9289], ["O", 0.7162, 0.7925, 0.8082], ["O", 0.2439, 0.9538, 0.8557], ["Al", 0.4361, 0.3147, 0.9413], ["O", 0.0641, 0.528, 0.0148], ["Al", 0.2159, 0.0949, 0.3521], ["Al", 0.63, 0.9525, 0.0706], ["O", 0.5377, 0.4302, 0.6212], ["Al", 0.3732, 0.1132, 0.5128], ["Al", 0.8807, 0.8517, 0.5674], ["O", 0.6222, 0.0272, 0.4174], ["Al", 0.2957, 0.8133, 0.8538], ["Al", 0.0744, 0.342, 0.2755], ["O", 0.5292, 0.1938, 0.9635], ["O", 0.166, 0.8352, 0.316], ["Al", 0.7018, 0.9451, 0.3128], ["Al", 0.644, 0.4885, 0.9157], ["Al", 0.8628, 0.8132, 0.8551], ["O", 0.9357, 0.7933, 0.7032], ["O", 0.6985, 0.0473, 0.9686], ["Al", 0.9522, 0.9177, 0.054], ["O", 0.4984, 0.194, 0.5562], ["Al", 0.0297, 0.0973, 0.1771], ["O", 0.16, 0.7379, 0.8691], ["Al", 0.0557, 0.5924, 0.1608], ["O", 0.4684, 0.271, 0.1909], ["O", 0.2258, 0.3496, 0.245], ["N", 0.0628, 0.053, 0.3261], ["O", 0.8399, 0.9584, 0.3677], ["Ca", 0.2315, 0.1191, 0.7375], ["O", 0.7802, 0.5213, 0.9904], ["Al", 0.9282, 0.5323, 0.9274], ["O", 0.5351, 0.595, 0.8571], ["Al", 0.3898, 0.0177, 0.2157], ["O", 0.7667, 0.4254, 0.2191], ["O", 0.067, 0.1214, 0.61], ["O", 0.4768, 0.6595, 0.1478], ["Al", 0.2359, 0.6231, 0.6039], ["O", 0.096, 0.1368, 0.8768], ["Al", 0.7876, 0.5493, 0.141], ["N", 0.9487, 0.4202, 0.82], ["Al", 0.4348, 0.5727, 0.9781], ["Al", 0.6055, 0.1108, 0.86], ["O", 0.9288, 0.6665, 0.8608], ["O", 0.9517, 0.5006, 0.5507], ["Ca", 0.9178, 0.11, 0.4688], ["O", 0.3013, 0.285, 0.0073], ["N", 0.7133, 0.6667, 0.2095], ["O", 0.5174, 0.389, 0.3876], ["O", 0.3396, 0.8826, 0.154], ["N", 0.5681, 0.6229, 0.4115], ["O", 0.5696, 0.9851, 0.7883], ["N", 0.0299, 0.328, 0.4318], ["O", 0.0513, 0.5056, 0.2875], ["O", 0.1368, 0.3431, 0.6609], ["O", 0.836, 0.9919, 0.6133], ["Ca", 0.5952, 0.2164, 0.3774], ["Al", 0.9851, 0.9049, 0.3343], ["N", 0.2537, 0.2039, 0.4684], ["Al", 0.0482, 0.7024, 0.7644], ["Al", 0.8589, 0.3613, 0.4993], ["Al", 0.526, 0.2869, 0.6786], ["O", 0.5732, 0.8414, 0.317], ["O", 0.7445, 0.4661, 0.49], ["O", 0.8393, 0.2217, 0.8926], ["Al", 0.8185, 0.7713, 0.1512], ["Al", 0.0286, 0.4533, 0.6866], ["O", 0.3515, 0.7257, 0.9711], ["O", 0.7562, 0.762, 0.5287], ["O", 0.275, 0.1224, 0.2036], ["O", 0.9745, 0.9317, 0.8889], ["O", 0.9141, 0.6317, 0.1474], ["Ca", 0.2602, 0.4372, 0.7782], ["O", 0.6383, 0.2043, 0.7449], ["Ca", 0.9397, 0.0939, 0.7503], ["Ca", 0.5546, 0.4511, 0.207], ["Al", 0.8295, 0.2876, 0.2319], ["Al", 0.5932, 0.4822, 0.4808], ["O", 0.73, 0.9032, 0.1704], ["N", 0.372, 0.0166, 0.3783], ["Al", 0.5718, 0.8393, 0.8319], ["N", 0.5226, 0.4362, 0.0061], ["Al", 0.5652, 0.1819, 0.1123], ["O", 0.3574, 0.5645, 0.6746], ["Al", 0.1919, 0.6315, 0.9792], ["Al", 0.5023, 0.5586, 0.7068], ["Al", 0.0662, 0.4861, 0.4456], ["Al", 0.1834, 0.849, 0.1678], ["N", 0.1076, 0.9653, 0.0839], ["O", 0.8543, 0.2835, 0.6343], ["O", 0.5977, 0.6532, 0.648], ["O", 0.1623, 0.6973, 0.119], ["O", 0.8421, 0.8175, 0.0079], ["Al", 0.1189, 0.2466, 0.542], ["N", 0.2527, 0.7788, 0.5748], ["Ca", 0.8182, 0.6275, 0.3956], ["O", 0.2934, 0.5228, 0.9496], ["Al", 0.8182, 0.3318, 0.7795], ["Al", 0.3146, 0.2636, 0.1563], ["Ca", 0.7805, 0.6242, 0.6952]]}, "structure_after_r2scan": {"lattice_angstrom": [[11.316, -0.165, -0.32], [-0.165, 11.868, -0.219], [-0.32, -0.219, 11.49]], "sites_fractional": [["Al", 0.3721, 0.8629, 0.6238], ["O", 0.7364, 0.2263, 0.1345], ["O", 0.7974, 0.2706, 0.3826], ["O", 0.4977, 0.8397, 0.5363], ["Al", 0.5931, 0.7253, 0.5047], ["N", 0.9841, 0.8282, 0.4574], ["O", 0.9508, 0.8478, 0.1983], ["Al", 0.5742, 0.6963, 0.2571], ["Ca", 0.6575, 0.054, 0.6238], ["Ca", 0.0557, 0.2959, 0.9582], ["Al", 0.4305, 0.8018, 0.067], ["O", 0.4216, 0.308, 0.7955], ["O", 0.4217, 0.8142, 0.7637], ["Al", 0.4975, 0.9275, 0.4165], ["N", 0.0963, 0.5793, 0.6926], ["Al", 0.8244, 0.1541, 0.0289], ["O", 0.202, 0.5423, 0.4772], ["N", 0.5635, 0.0425, 0.1835], ["O", 0.3648, 0.0107, 0.6279], ["O", 0.5424, 0.8652, 0.9847], ["N", 0.9892, 0.2548, 0.1612], ["Al", 0.1411, 0.8123, 0.4627], ["O", 0.9059, 0.0505, 0.0948], ["Ca", 0.3217, 0.3859, 0.4354], ["O", 0.6719, 0.4082, 0.7855], ["Al", 0.1202, 0.9911, 0.9309], ["O", 0.7042, 0.7947, 0.7984], ["O", 0.2366, 0.9498, 0.8454], ["Al", 0.4409, 0.3116, 0.9506], ["O", 0.0626, 0.5324, 0.0051], ["Al", 0.2283, 0.0968, 0.359], ["Al", 0.6403, 0.9567, 0.0704], ["O", 0.5005, 0.4346, 0.6234], ["Al", 0.391, 0.1141, 0.5277], ["Al", 0.8746, 0.852, 0.5656], ["O", 0.6221, 0.0219, 0.4301], ["Al", 0.282, 0.8119, 0.8345], ["Al", 0.0963, 0.34, 0.2597], ["O", 0.5264, 0.1876, 0.971], ["O", 0.1896, 0.8326, 0.326], ["Al", 0.6844, 0.959, 0.2997], ["Al", 0.6393, 0.4779, 0.9164], ["Al", 0.8556, 0.8094, 0.852], ["O", 0.924, 0.7888, 0.6999], ["O", 0.7034, 0.0566, 0.9791], ["Al", 0.9538, 0.9128, 0.0549], ["O", 0.5188, 0.1996, 0.575], ["Al", 0.0404, 0.0933, 0.177], ["O", 0.1445, 0.7382, 0.8641], ["Al", 0.0635, 0.5915, 0.1549], ["O", 0.4866, 0.2647, 0.1937], ["O", 0.2495, 0.3514, 0.2408], ["N", 0.0714, 0.0539, 0.3277], ["O", 0.8309, 0.987, 0.3497], ["Ca", 0.2368, 0.1109, 0.7389], ["O", 0.7845, 0.5087, 0.9852], ["Al", 0.9254, 0.5275, 0.9134], ["O", 0.538, 0.5868, 0.8618], ["Al", 0.4031, 0.0231, 0.2214], ["O", 0.7917, 0.4367, 0.2316], ["O", 0.0662, 0.1317, 0.6126], ["O", 0.475, 0.6704, 0.124], ["Al", 0.2195, 0.6264, 0.6078], ["O", 0.1033, 0.1292, 0.8822], ["Al", 0.7956, 0.5468, 0.1368], ["N", 0.9293, 0.4153, 0.8022], ["Al", 0.4467, 0.5687, 0.9937], ["Al", 0.6079, 0.1128, 0.8685], ["O", 0.91, 0.6587, 0.8496], ["O", 0.946, 0.4692, 0.5266], ["Ca", 0.9127, 0.1202, 0.4719], ["O", 0.3037, 0.283, 0.0086], ["N", 0.7127, 0.6574, 0.2009], ["O", 0.5153, 0.3849, 0.3977], ["O", 0.3496, 0.8903, 0.156], ["N", 0.5653, 0.6145, 0.3886], ["O", 0.5741, 0.9926, 0.7852], ["N", 0.0724, 0.3193, 0.4125], ["O", 0.0634, 0.4956, 0.2718], ["O", 0.1348, 0.3478, 0.6607], ["O", 0.8381, 0.9898, 0.6107], ["Ca", 0.584, 0.2116, 0.3853], ["Al", 0.9701, 0.923, 0.3332], ["N", 0.2692, 0.1985, 0.4862], ["Al", 0.0319, 0.6965, 0.7588], ["Al", 0.8228, 0.3652, 0.5094], ["Al", 0.5435, 0.3065, 0.6988], ["O", 0.5661, 0.8381, 0.3159], ["O", 0.7257, 0.4775, 0.5196], ["O", 0.8579, 0.2181, 0.8984], ["Al", 0.8193, 0.7655, 0.1492], ["Al", 0.0184, 0.4459, 0.6774], ["O", 0.3354, 0.7432, 0.9601], ["O", 0.7488, 0.7554, 0.5235], ["O", 0.2873, 0.1252, 0.2073], ["O", 0.9677, 0.9296, 0.8888], ["O", 0.921, 0.636, 0.1507], ["Ca", 0.2635, 0.4395, 0.7846], ["O", 0.6557, 0.2059, 0.766], ["Ca", 0.9447, 0.0872, 0.7539], ["Ca", 0.5675, 0.4481, 0.2282], ["Al", 0.8442, 0.2978, 0.2373], ["Al", 0.5721, 0.4947, 0.4946], ["O", 0.7213, 0.8833, 0.1695], ["N", 0.3838, 0.0258, 0.3824], ["Al", 0.5676, 0.8533, 0.8278], ["N", 0.5285, 0.4357, 0.0182], ["Al", 0.5836, 0.1801, 0.1176], ["O", 0.34, 0.5829, 0.6961], ["Al", 0.2002, 0.6468, 0.9771], ["Al", 0.4879, 0.5651, 0.711], ["Al", 0.0698, 0.471, 0.433], ["Al", 0.1892, 0.8502, 0.1769], ["N", 0.1142, 0.9612, 0.0861], ["O", 0.8235, 0.27, 0.6245], ["O", 0.5794, 0.6341, 0.6208], ["O", 0.1672, 0.7016, 0.1206], ["O", 0.8406, 0.8103, 0.0048], ["Al", 0.1301, 0.246, 0.5413], ["N", 0.2352, 0.781, 0.5901], ["Ca", 0.8044, 0.6142, 0.3906], ["O", 0.2971, 0.5343, 0.9586], ["Al", 0.7988, 0.3112, 0.7784], ["Al", 0.3287, 0.2602, 0.1572], ["Ca", 0.7689, 0.6275, 0.6849]]}, "run_times": ["r²SCAN and HSE06 on the channel in our DFT code, 2 runs (3 to 12 atoms): 8 to 30 s each on 16 vCPUs (AMD EPYC, Intel Xeon).", "melt and quench of the film with PET-MAD, 16 runs (148 atoms): 2,238 to 3,817 s each on 4 vCPUs (AMD EPYC).", "relaxation of the sheet on the film with PET-MAD and D3, 16 runs (184 atoms): 375 to 925 s each on 4 vCPUs (AMD EPYC).", "r²SCAN+rVV10 relaxation of the stack in our DFT code, 16 runs (184 atoms): 57 to 142 s each on 16 vCPUs (AMD EPYC, Intel Xeon).", "melt, quench and vibrations of the glass with PET-MAD, on its energy's gradient, 6 runs (125 atoms): 2,591 to 2,903 s each on 4 vCPUs (Intel Xeon).", "r²SCAN relaxation of the glass in our DFT code, 6 runs (125 atoms): 90 to 636 s each on 16 vCPUs (AMD EPYC, Intel Xeon).", "levels of the glass in our DFT code, once with HSE06 and twice with dielectric-dependent PBE0, 6 runs (125 atoms): 175 to 509 s each on 16 vCPUs (AMD EPYC, Intel Xeon)."]}